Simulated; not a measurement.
{"formula": "Li(NH3)B3H8", "space_group": "Cc", "property": "band gap", "method": {"name": "HSE06, without phonons or spin–orbit coupling, but for the values that name the coupling", "program": "dft"}, "notes": ["Coordinates of k are in the reciprocal axes of the conventional cell."], "values": {"band_gap_eV": 7.4, "gap_type": "indirect", "valence_top_at": "zone-boundary point k = (0.5, 0.5, −0.5)", "conduction_bottom_at": "zone-boundary point k = (0.5, 0.5, 0)", "least_direct_gap_eV": 7.46, "least_direct_gap_at": "zone-boundary point k = (0.5, 0.5, 0)", "band_gap_with_spin_orbit_eV": 7.4}, "structure": {"cell": {"a": 8.288, "b": 8.709, "c": 7.927, "beta": 109.76}, "sites": [["Li", "4a", 0, 0.1104, 0], ["B", "4a", 0.0521, 0.2383, 0.6235], ["B", "4a", 0.1317, 0.0704, 0.7589], ["B", "4a", 0.4072, 0.4011, 0.1602], ["N", "4a", 0.477, 0.1698, 0.5581], ["H", "4a", 0.065, 0.2408, 0.4767], ["H", "4a", 0.067, 0.3591, 0.6999], ["H", "4a", -0.0022, 0.3496, 0.1901], ["H", "4a", 0.1864, 0.0414, 0.2055], ["H", "4a", 0.1858, 0.0771, 0.9204], ["H", "4a", 0.2177, 0.1772, 0.7226], ["H", "4a", 0.332, 0.5063, 0.5473], ["H", "4a", 0.3339, 0.382, 0.2667], ["H", "4a", 0.3604, 0.1234, 0.4909], ["H", "4a", 0.3703, 0.2771, 0.0727], ["H", "4a", 0.5637, 0.1026, 0.528]], "relaxed_in": "r²SCAN+rVV10", "starting_structure": "a measured one from the Crystallography Open Database"}, "ground_state": {"method": "r²SCAN+rVV10", "program": "dft", "energy_above_hull_meV_per_atom": 78, "band_gap_eV": 6.54, "magnetic_order": "none"}, "notes_on_the_results": {"notes": ["Spin–orbit coupling doesn't change the gap in r²SCAN on this structure, and so is taken not to change HSE06's.", "The remaining notes are on the crystal's structure and ground state.", "Its volume ends 11% smaller than in the measured structure from which it began. The calculation leaves out thermal and zero-point expansion."], "on_the_method": {"known_error": "In our tests on 19 crystals other than halides to which it gave over 6 eV, HSE06 missed the measured gap, mostly an edge of absorption, by 0.65 eV on average, and was usually too narrow."}}, "run_times": {"this_property": ["HSE06 single point with band energies (32 atoms, 18 k-points, bands at 5 k-points): 19 s on 16 vCPUs (AMD EPYC).", "r²SCAN single point (32 atoms, 45 k-points): 11 s on 4 vCPUs (AMD EPYC).", "r²SCAN single point (32 atoms, 144 k-points): 9 s on 16 vCPUs (AMD EPYC).", "r²SCAN single point with band energies, 2 runs (32 atoms, 45 k-points): 7 s (bands at 54 k-points) and 13 s (bands at 106 k-points) on 16 vCPUs (AMD EPYC).", "r²SCAN+SOC single point with band energies (32 atoms, 45 k-points, with a search for the band edges over many further k-points): 30 s on 16 vCPUs (AMD EPYC).", "Together these used 22 vCPU-minutes.", "Of these, the runs added for a study of the band edges with spin–orbit coupling (methods run: r²SCAN, r²SCAN+SOC) used 16 vCPU-minutes.", "A calculation may also rest on runs that weren't added for it."]}}